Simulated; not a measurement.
{"formula": "Sr2AlSn3", "space_group": "Cm", "property": "Bader charges", "method": {"name": "r²SCAN, with Bader's analysis of the density", "program": "our DFT code", "known_error": "In our tests on over 100 crystals, our DFT code's and VASP's mean charges of an element differed by 0.01 e in the median, and by about 0.3 e at most, in perchlorates, where our DFT code's match a calculation with all the electrons."}, "notes": ["Sites are numbered by element in the order of the structure's list, and are given only where an element's atoms differ by 0.05 e or more.", "A Bader charge is not an oxidation state: in a salt it's usually smaller, and in an alloy it also counts how the atoms share the space.", "Our own script averages the atoms' charges, and gives any maximum of the density on a bond between two like atoms of a non-metal or metalloid to those atoms.", "Electrons between the atoms, as in an electride, count as an atom's unless the density has a maximum there.", "The values leave out spin–orbit coupling."], "caution": "The crystal's structure or ground state is in some doubt; see the notes after the results.", "structure": {"cell": {"a": 12.228, "b": 4.647, "c": 7.895, "beta": 127.83}, "sites": [["Sr", "2a", 0, 0, 0], ["Sr", "2a", 0.1261, 0, 0.6387], ["Al", "2a", 0.4036, 0, 0.2351], ["Sn", "2a", 0.3974, 0, 0.5977], ["Sn", "2a", 0.6987, 0, 0.4009], ["Sn", "2a", 0.7437, 0, 0.0532]], "relaxed_in": "r²SCAN", "starting_structure": "a calculated one from the Alexandria database"}, "values": {"mean_charges_e": {"Sr": 1.32, "Al": 0.37, "Sn": -1.01}, "charges_of_unlike_sites_e": {"Sn1": -0.91, "Sn2": -0.8, "Sn3": -1.3}, "mean_basin_volumes_Å3": {"Sr": 21.2, "Al": 21.8, "Sn": 37.7}}, "ground_state": {"method": "r²SCAN", "program": "our DFT code", "energy_above_hull_meV_per_atom": 93, "magnetic_order": "none"}, "notes_on_the_results": {"notes": ["The remaining notes are on the crystal's structure and ground state.", "Started from a learned potential's guess instead, DFT relaxes the crystal into another form, with space group Cm and 30.40 Å³ per atom, which is 27 meV per atom lower, and which the energy above the hull doesn't count."]}, "run_times": {"this_property": ["Our DFT code, r²SCAN single point with Bader charges (6 atoms, 480 k-points): 35 s on 4 vCPUs (Intel Xeon)."]}}